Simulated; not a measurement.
{"what": "Modifying a surface, as before an etch: O replaced by S, on bare tetragonal SrTiO₃(001), SrO-ended", "coverage": "18 exchanges in the cell, which is 14.9 per nm², or 9/2 for each (1×1) cell of the unreconstructed face (a tetragonal cell, with twice the cubic one's area)", "series": "The coverage changes, through 1, 3, 6, 9, 12 and 18 in the cell.", "method": "Plane-wave PAW DFT in our DFT code, with a smooth cutoff centred on 570 eV, a Γ-centred 2×2 mesh, a dipole correction, and Gaussian smearing of 0.02 eV, extrapolated to zero. Slabs and gases were relaxed in r²SCAN+rVV10. RPBE, rev-vdW-DF2 and HSE06 are single points on the r²SCAN+rVV10 structures and lattice, and of those only rev-vdW-DF2 has dispersion. The cell keeps the untreated lattice, so a modified layer can be strained. Energies have no zero-point, thermal or spin–orbit terms, and none is a barrier. Each slab's energy had a search for lower electronic states, spin-polarised ones included (a lighter one in HSE06). Each gas is the lowest of a few shapes, in each functional's own lowest spin, which needn't be the measured ground state.", "starting_surface": "Sr₂₄Ti₁₆O₅₆, over 121.1 Å². The slab was cut from the bulk crystal, with 5 planes, of which the lowest 2 are held. Its back is bare and relaxed. This slab is the plain cut of the crystal's low-temperature form, and leaves out any reconstruction of the real face.", "search": "Basin hopping with short anneals, on the learned potentials PET-MAD-XS and PET-MAD-S (1.6), which have no spin, tried 21,180 structures, with the added atoms on the surface, in its bonds and beneath it. From the lowest, 400 more were tried on another learned potential. The surface's own atoms could move, but none was added or lost beyond the exchange, which fixes only the net composition. A structure didn't count if a molecule had come off, if two like added atoms had bonded, if one lay among the held atoms, or if it stood over 6 Å above the starting top. DFT calculated 20 of them and relaxed 17, with PET-MAD-S choosing the optimiser's steps. The lowest in this cell needn't be the real surface's form, nor one that it can reach.", "known_errors": "This surface's values haven't been checked against measurements. On elemental metals, r²SCAN+rVV10 overbound 14 measured adatoms by a mean 12% of their bonds (0.41 eV), and RPBE erred by 5%. Against nine measured enthalpies of reactions among main-group gases, the bare electronic energies were off by a mean 2% (0.16 eV) in r²SCAN+rVV10, 8% in RPBE, 5% in rev-vdW-DF2 and 2% in HSE06. Against four of tungsten's fluorides, which also lack spin–orbit coupling, r²SCAN+rVV10 overbound by a mean 7% (0.9 eV). Removal energies haven't been checked against measurements, and aren't etch rates. They can jump by several eV between coverages, with how well the hole heals. Of about 1,600 whose remaining atoms another calculation also reached, a fifth were over 10% lower with the rest in its lowest known form. RPBE's removal energies can be far below the others'. In one test each on Si, TiN and HfO₂, relaxing the slabs in RPBE at its own volume raised them by 1, 5 and 19% (up to 0.65 eV), which closed under a fifth of that difference. A second search, twice as hard and from another seed, ended over 0.05 eV a cell above or below the first in 3 of 78 plain overlayers, and in 33 of 76 rebuilt layers. Those 33 differed by a median 3% of the mean reaction energy (0.04 eV), and four by over 10%. On the same structures and one k-point, VASP differed from our DFT code by a mean 0.7% in both 173 reaction energies (0.01 eV) and 100 removal energies (0.03 eV). Lower structures can still have been missed. A rebuilt layer's shift of levels depends on the structure that its search ended in, which all the methods share. In 76 such layers a second search moved it by a mean 22% (0.24 eV) in r²SCAN+rVV10, and by up to 2 eV, with a change of sign. It moved 78 plain overlayers' shifts by a mean 4%, and seven of those by 0.05 to 0.5 eV.", "doubts": ["Some of these results are doubtful; see the notes after them."], "lowest_structure_in_r²SCAN+rVV10": "Back bonds broken in the cell, besides those of the atoms that were exchanged: 18. Added atoms that lie beneath a neighbour: 13. Atoms other than H, N, O, S and halogens that lie over 1.2 Å from the starting places that they best match: 7 Sr (up to 3.8 Å; 5 lifted by over 1.5 Å, and at most 3.8) and 3 Ti (up to 1.5 Å; 1 lifted by over 1.5 Å, and at most 1.5). With so many moved, another matching of the atoms could give far fewer broken and new bonds.", "reaction_energies_eV (negative is downhill)": [{"reaction": "O(surface) + H₂S(g) → S(surface) + H₂O(g)", "mean_from_the_starting_surface": {"r²SCAN+rVV10": 0.37, "RPBE": 0.23, "rev-vdW-DF2": 0.34, "HSE06": 0.24}, "methods_on_its_sign": "they agree", "mean_from_12_to_18_in_the_cell": {"r²SCAN+rVV10": 0.77, "RPBE": 0.42, "rev-vdW-DF2": 0.72, "HSE06": 0.56}}, {"reaction": "O(surface) + 1/2 S₂(g) → S(surface) + 1/2 O₂(g)", "mean_from_the_starting_surface": {"r²SCAN+rVV10": 2.03, "RPBE": 1.83, "rev-vdW-DF2": 2.0, "HSE06": 1.92}, "methods_on_its_sign": "they agree"}], "the_modified_layer": {"about": "All in r²SCAN+rVV10, as means over each group. For the surface's own atoms, two numbers are the values before and after the modification. Bonds are judged by distance. A back bond joins two of the starting surface's atoms, other than H and terminal groups, and counts as broken once it's 25% longer or another atom has gone into it. ICOHP (more negative for a stronger covalent bond, and not a bond energy) and the bond order ICOBI come from our DFT code's own, still provisional projection, and compare only between bonds of the same elements. Bader's charges are left out where their basins are in doubt. Löwdin's depend on the projection, and show only trends.", "added_atoms": [{"atoms": "5 S, bonded to 3 Sr and 1 Ti, with at least one of those over 0.6 Å above it", "height_over_those_Å": 0.23, "Bader_charge_e": -1.23, "Löwdin_charge_e": -0.94, "S–Sr": {"length_Å": 2.951, "range_Å": [2.8, 3.11], "ICOHP_eV": -0.93, "ICOBI": 0.14}, "S–Ti": {"length_Å": 2.341, "range_Å": [2.23, 2.43], "ICOHP_eV": -4.18, "ICOBI": 1.01}}, {"atoms": "3 S, bonded to 4 Sr and 2 Ti, with at least one of those over 0.6 Å above it", "height_over_those_Å": 0.32, "Bader_charge_e": -1.32, "Löwdin_charge_e": -1.02, "S–Ti": {"length_Å": 2.62, "range_Å": [2.49, 2.89], "ICOHP_eV": -2.24, "ICOBI": 0.41}, "S–Sr": {"length_Å": 2.955, "range_Å": [2.8, 3.11], "ICOHP_eV": -0.94, "ICOBI": 0.13}}, {"atoms": "3 S, bonded to 2 Sr and 2 Ti, with at least one of those over 0.6 Å above it", "height_over_those_Å": -0.18, "Bader_charge_e": -1.18, "Löwdin_charge_e": -0.79, "S–Sr": {"length_Å": 3.006, "range_Å": [2.89, 3.07], "ICOHP_eV": -0.74, "ICOBI": 0.11}, "S–Ti": {"length_Å": 2.397, "range_Å": [2.32, 2.51], "ICOHP_eV": -3.43, "ICOBI": 0.66}}, {"atoms": "3 S, bonded to 4 Sr", "height_over_those_Å": 1.06, "Bader_charge_e": -1.48, "Löwdin_charge_e": -1.36, "S–Sr": {"length_Å": 2.908, "range_Å": [2.8, 3.11], "ICOHP_eV": -1.32, "ICOBI": 0.24}}, {"atoms": "1 S, bonded to 3 Ti", "height_over_those_Å": 0.05, "Bader_charge_e": -1.15, "Löwdin_charge_e": -0.67, "S–Ti": {"length_Å": 2.52, "range_Å": [2.38, 2.71], "ICOHP_eV": -2.82, "ICOBI": 0.55}}, {"atoms": "1 S, bonded to 4 Sr and 1 Ti, with at least one of those over 0.6 Å above it", "height_over_those_Å": 0.1, "Bader_charge_e": -1.34, "Löwdin_charge_e": -1.11, "S–Ti": {"length_Å": 2.51, "ICOHP_eV": -3.01, "ICOBI": 0.66}, "S–Sr": {"length_Å": 2.871, "range_Å": [2.79, 2.95], "ICOHP_eV": -1.07, "ICOBI": 0.16}}, {"atoms": "1 S, bonded to 1 Sr and 2 Ti, with at least one of those over 0.6 Å above it", "height_over_those_Å": 0.04, "Bader_charge_e": -1.13, "Löwdin_charge_e": -0.7, "S–Ti": {"length_Å": 2.365, "range_Å": [2.31, 2.42], "ICOHP_eV": -3.72, "ICOBI": 0.75}, "S–Sr": {"length_Å": 2.962, "ICOHP_eV": -0.78, "ICOBI": 0.1}}, {"atoms": "1 S, bonded to 1 Sr and 2 Ti", "height_over_those_Å": 0.84, "Bader_charge_e": -1.16, "Löwdin_charge_e": -0.79, "S–Ti": {"length_Å": 2.522, "range_Å": [2.28, 2.76], "ICOHP_eV": -3.07, "ICOBI": 0.64}, "S–Sr": {"length_Å": 2.892, "ICOHP_eV": -1.05, "ICOBI": 0.14}}], "lowest_and_highest_added_atom_over_the_starting_top_Å": [-3.36, 3.57], "mean_distance_to_the_nearest_like_added_atom_Å": {"S": 3.32}, "the_surface's_atoms": [{"atoms": "3 Sr, bonded to 1 S of the added atoms", "rise_Å": 0.03, "Bader_charge_e": [1.62, 1.59], "change_of_Löwdin_charge_e": -0.02, "back_bonds_an_atom": {"before": 8.0, "kept": 6.0, "broken": 0.3, "lost_in_the_exchange": 1.7, "new": {"O": 1.3}}, "kept_back_bonds": {"to": "O", "length_Å": [2.729, 2.696], "ICOHP_eV": [-0.55, -0.6], "ICOBI": [0.063, 0.07]}}, {"atoms": "3 Sr, bonded to 2 S of the added atoms", "rise_Å": 0.03, "Bader_charge_e": [1.62, 1.58], "change_of_Löwdin_charge_e": -0.04, "back_bonds_an_atom": {"before": 8.0, "kept": 5.0, "broken": 0.3, "lost_in_the_exchange": 2.7, "new": {"O": 0.3}}, "kept_back_bonds": {"to": "O", "length_Å": [2.727, 2.684], "ICOHP_eV": [-0.55, -0.63], "ICOBI": [0.063, 0.075]}}, {"atoms": "3 Sr, bonded to 3 S of the added atoms", "rise_Å": 0.54, "Bader_charge_e": [1.62, 1.57], "change_of_Löwdin_charge_e": -0.07, "back_bonds_an_atom": {"before": 7.3, "kept": 3.3, "broken": 0.7, "lost_in_the_exchange": 3.3, "new": {"O": 0.3}}, "kept_back_bonds": {"to": "O", "length_Å": [2.711, 2.776], "ICOHP_eV": [-0.56, -0.55], "ICOBI": [0.065, 0.067]}}, {"atoms": "1 Sr, bonded to 4 S of the added atoms", "rise_Å": 1.28, "Bader_charge_e": [1.61, 1.52], "change_of_Löwdin_charge_e": -0.1, "back_bonds_an_atom": {"before": 7.0, "kept": 1.0, "broken": 1.0, "lost_in_the_exchange": 5.0}, "kept_back_bonds": {"to": "O", "length_Å": [2.671, 2.549], "ICOHP_eV": [-0.5, -0.62], "ICOBI": [0.065, 0.069]}}, {"atoms": "3 lifted Sr, bonded to 4 S of the added atoms", "rise_Å": 3.05, "Bader_charge_e": [1.61, 1.54], "change_of_Löwdin_charge_e": -0.08, "back_bonds_an_atom": {"before": 6.7, "kept": 0.0, "broken": 2.7, "lost_in_the_exchange": 4.0}}, {"atoms": "1 lifted Sr, bonded to 5 S of the added atoms", "rise_Å": 1.9, "Bader_charge_e": [1.61, 1.54], "change_of_Löwdin_charge_e": -0.11, "back_bonds_an_atom": {"before": 7.0, "kept": 2.0, "broken": 1.0, "lost_in_the_exchange": 4.0}, "kept_back_bonds": {"to": "O", "length_Å": [2.624, 3.006], "ICOHP_eV": [-0.56, -0.26], "ICOBI": [0.073, 0.031]}}, {"atoms": "1 Sr, bonded to 6 S of the added atoms", "rise_Å": 1.08, "Bader_charge_e": [1.61, 1.53], "change_of_Löwdin_charge_e": -0.09, "back_bonds_an_atom": {"before": 7.0, "kept": 1.0, "lost_in_the_exchange": 6.0}, "kept_back_bonds": {"to": "O", "length_Å": [2.574, 2.992], "ICOHP_eV": [-0.63, -0.22], "ICOBI": [0.082, 0.025]}}, {"atoms": "1 lifted Sr, bonded to 6 S of the added atoms", "rise_Å": 2.32, "Bader_charge_e": [1.61, 1.52], "change_of_Löwdin_charge_e": -0.12, "back_bonds_an_atom": {"before": 6.0, "kept": 0.0, "broken": 2.0, "lost_in_the_exchange": 4.0}}, {"atoms": "6 Ti, bonded to 1 S of the added atoms", "rise_Å": 0.1, "Bader_charge_e": [2.32, 2.22], "change_of_Löwdin_charge_e": -0.04, "back_bonds_an_atom": {"before": 6.0, "kept": 4.5, "broken": 0.2, "lost_in_the_exchange": 1.3}, "kept_back_bonds": {"to": "O", "length_Å": [1.948, 1.927], "ICOHP_eV": [-4.59, -4.81], "ICOBI": [0.654, 0.722]}}, {"atoms": "2 Ti, bonded to 3 S of the added atoms", "rise_Å": 0.65, "Bader_charge_e": [2.32, 2.09], "change_of_Löwdin_charge_e": -0.14, "back_bonds_an_atom": {"before": 6.0, "kept": 2.5, "lost_in_the_exchange": 3.5}, "kept_back_bonds": {"to": "O", "length_Å": [1.958, 1.911], "ICOHP_eV": [-4.43, -5.3], "ICOBI": [0.619, 0.839]}}, {"atoms": "2 Ti, bonded to 4 S of the added atoms", "rise_Å": 1.19, "Bader_charge_e": [2.32, 2.01], "change_of_Löwdin_charge_e": -0.24, "back_bonds_an_atom": {"before": 6.0, "kept": 1.5, "broken": 0.5, "lost_in_the_exchange": 4.0}, "kept_back_bonds": {"to": "O", "length_Å": [1.946, 1.827], "ICOHP_eV": [-4.55, -6.09], "ICOBI": [0.63, 0.992]}}, {"atoms": "1 lifted Ti, bonded to 5 S of the added atoms", "rise_Å": 1.53, "Bader_charge_e": [2.32, 1.97], "change_of_Löwdin_charge_e": -0.29, "back_bonds_an_atom": {"before": 6.0, "kept": 1.0, "lost_in_the_exchange": 5.0}, "kept_back_bonds": {"to": "O", "length_Å": [1.948, 1.839], "ICOHP_eV": [-4.52, -5.77], "ICOBI": [0.625, 0.915]}}], "broken_back_bonds_in_the_cell": 18}, "levels_eV": {"about": "The edges are the highest filled and lowest empty levels on the mesh, from the vacuum over the top face. The whole slab's are often states of its untreated back, so the upper half's take only levels with a third or more of their weight above about the starting slab's middle, and can jump by 1 eV or more as a level crosses that share. They are a thin slab's, which may be surface states, and aren't the bulk's ionisation energy or electron affinity.", "edges": {"r²SCAN+rVV10": {"before": {"whole_slab": [-4.13, -1.73], "upper_half": [-4.13, -1.73]}, "after": {"whole_slab": [-5.07, -4.37], "upper_half": [-5.07, -3.95]}}, "HSE06": {"before": {"whole_slab": [-4.77, -1.25], "upper_half": [-4.77, -1.25]}, "after": {"whole_slab": [-5.42, -4.0], "upper_half": [-5.42, -3.61]}}}, "rise_of_the_vacuum_level_over_the_held_atoms'_potential": {"r²SCAN+rVV10": 2.7, "RPBE": 2.58, "rev-vdW-DF2": 2.46, "HSE06": 2.81}}, "other_structures": {"others_that_r²SCAN+rVV10_relaxed_to_within_0.01_to_0.2_eV_a_cell": 4, "some_with_other_sites_or_bonds (which needn't be the next lowest)": [{"r²SCAN+rVV10_energy_above_this_one_eV_a_cell": 0.08, "added_atoms": "4 S bonded to 1 Sr and 2 Ti, with at least one of those over 0.6 Å above it; 3 S bonded to 3 Sr and 1 Ti, with at least one of those over 0.6 Å above it; 3 S bonded to 4 Sr; 3 S bonded to 4 Sr and 2 Ti, with at least one of those over 0.6 Å above it; 2 S bonded to 4 Sr and 1 Ti, with at least one of those over 0.6 Å above it; 1 S bonded to 1 Sr and 1 Ti, with at least one of those over 0.6 Å above it; 1 S bonded to 2 Sr and 3 Ti, with at least one of those over 0.6 Å above it; 1 S bonded to 3 Sr and 2 Ti, with at least one of those over 0.6 Å above it. Broken bonds of the surface's own: 19."}]}, "structure": {"about": "Relaxed in r²SCAN+rVV10, in Cartesian Å, and without its 16 deepest atoms.", "cell": [[11.005, 0.0, 0.0], [0.0, 11.005, 0.0], [0.0, 0.0, 27.0]], "added": ["S 5.39 4.93 13.40", "S 8.30 8.14 13.31", "S 2.69 8.25 12.97", "S 10.99 5.09 11.73", "S 7.93 2.69 11.44", "S 2.67 2.49 11.34", "S 5.45 10.45 11.33", "S 10.83 10.35 10.71", "S 5.70 6.80 10.49", "S 9.24 7.18 9.69", "S 1.72 7.30 9.67", "S 5.24 1.84 9.10", "S 9.52 3.98 8.67", "S 8.62 0.97 8.60", "S 1.39 1.29 8.55", "S 0.08 5.65 6.55", "S 2.85 2.87 6.49", "S 5.48 10.94 6.47"], "others": ["Sr 5.44 7.85 13.39", "Sr 10.99 7.93 12.34", "Sr 5.30 2.28 12.34", "Sr 7.92 5.56 11.95", "Sr 3.18 5.53 11.54", "Sr 8.12 9.71 10.92", "Sr 2.64 10.26 10.85", "Sr 10.78 2.30 10.72", "Ti 0.10 5.52 9.44", "O 1.43 4.27 9.20", "Ti 7.48 2.86 9.19", "Ti 2.90 3.21 9.03", "O 4.04 4.58 9.02", "Ti 5.48 10.48 8.92", "O 3.86 9.65 8.70", "O 6.93 9.36 8.69", "Ti 5.51 5.79 8.51", "O 6.62 4.23 8.25", "Ti 10.93 10.53 8.21", "Ti 2.88 8.26 7.92", "Ti 8.10 8.19 7.90", "O 1.28 9.43 7.79", "O 9.58 9.41 7.74", "O 4.16 6.96 7.73", "O 6.90 6.81 7.66", "Sr 10.76 2.65 6.22", "Sr 8.10 5.27 6.12", "Sr 5.71 2.90 6.06", "Sr 2.54 10.99 6.04", "O 2.75 8.29 6.01", "O 10.94 0.04 6.00", "O 8.20 8.26 5.97", "Sr 2.94 5.60 5.92", "Sr 8.36 0.04 5.88", "Sr 5.55 8.02 5.87", "Sr 10.96 8.38 5.86", "O 5.46 5.42 5.84", "O 8.24 2.73 5.83", "O 4.19 4.06 3.96", "O 4.19 9.57 3.96", "O 9.69 4.06 3.96", "O 9.69 9.57 3.96", "O 4.06 1.31 3.96", "O 4.06 6.82 3.96", "O 9.56 1.31 3.96", "O 9.56 6.82 3.96", "O 1.44 4.19 3.95", "O 1.44 9.69 3.95", "O 6.94 4.19 3.95", "O 6.94 9.69 3.95", "O 1.31 1.44 3.95", "O 1.31 6.94 3.95", "O 6.81 1.44 3.95", "O 6.81 6.94 3.95", "Ti 11.00 0.00 3.92", "Ti 11.00 5.50 3.92", "Ti 5.50 0.00 3.92", "Ti 5.50 5.50 3.92", "Ti 2.75 2.75 3.92", "Ti 2.75 8.26 3.92", "Ti 8.25 2.75 3.92", "Ti 8.25 8.26 3.92"]}, "beyond_DFT": {"method": "The RPA is exact exchange and the random-phase approximation's correlation on PBEsol's orbitals, in our DFT code, as single points without spin on the r²SCAN+rVV10 structures, and rSE adds renormalised single excitations. The slabs have one shifted k-point, or 2×2 where that needed a large correction, and 10 Å or more of vacuum, and the response a cutoff of 200 eV, with our DFT code's own corrections for the mesh and that cutoff. A 2×2 mesh moved three such energies by at most 2%, and six with large corrections by 1 to 22% (about 0.02 eV at most). 400 eV moved three on Si(100) by about 1%. These values haven't been checked against measurements.", "k_mesh": "1×1", "reaction": "O(surface) + H₂S(g) → S(surface) + H₂O(g)", "mean_from_the_starting_surface_eV": {"RPA": 0.33, "RPA+rSE": 0.53}, "doubts": ["rSE may overbind on a metal with an empty d shell: against 13 measured adsorptions on TiO₂ it did so by a mean 29% (0.23 eV), where the plain RPA erred by 8%."]}, "notes_on_the_results": {"doubts": ["An added atom is bonded to a held one, so the slab is thin for this layer."]}, "run_times": ["r²SCAN+rVV10 relaxation of the starting surface in our DFT code, with other functionals' single points (96 atoms): 449 s on 16 vCPUs (AMD EPYC).", "r²SCAN+rVV10 relaxations of a gas in our DFT code, with other functionals' single points, 4 runs (2 to 3 atoms): 143 to 800 s each on 8 vCPUs (AMD EPYC).", "relaxations with the treatment undone, on the learned potential PET-MAD-S (1.6): 157 s on 16 vCPUs (Intel Xeon 6975P-C).", "HSE06 single points in our DFT code, from r²SCAN+rVV10's states (96 atoms): 1,074 s on 32 vCPUs (Intel Xeon).", "basin hopping on the learned potentials PET-MAD-XS and PET-MAD-S (1.6), 2 runs (96 atoms): 3,072 to 3,189 s each on 16 vCPUs (AMD EPYC).", "random changes to structures, with no calculation, 2 runs: 5 to 7 s each on 4 vCPUs (AMD EPYC).", "relaxations with a learned potential, and not DFT, 2 runs (96 atoms): 17 to 21 s each on one shared H100.", "r²SCAN+rVV10 relaxations of a coverage's candidates in our DFT code, with other functionals' single points (96 atoms): 7,492 s on 16 vCPUs (Intel Xeon Platinum 8488C).", "HSE06 single points in our DFT code, from r²SCAN+rVV10's states (96 atoms): 51 s on one H100.", "the RPA on PBEsol's orbitals, in our DFT code, 4 runs (3 to 96 atoms): 13 to 54 s each on one H100."]}